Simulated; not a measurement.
{"formula": "Ga4SnS7", "space_group": "Pmn2_1", "property": "orbital make-up of the electronic states", "method": {"name": "r²SCAN, with Löwdin's projections of the states", "program": "our DFT code", "known_error": "In our tests on 61 crystals, our DFT code and VASP agreed within 0.05 eV on a centre and 1 point on a share nine times in ten, but another choice of orbitals often changes a share by 10 to 60% of itself, and typically moves a centre by 0.1 eV, or by 0.3 for an early metal's d and 0.7 for a metal's p."}, "notes": ["Our DFT code projects the states on free atoms' orbitals, made orthogonal by Löwdin's method, and our own script averages over energy, so counts and shares are approximate.", "A shell's centre is the mean energy of the middle 80% of its filled states, over all its element's atoms, and its marks are the means around their 10% and 90% points. Its count includes its share of the bonds, so a formally empty shell has one too.", "Energies are from the valence-band top, and states are counted down to −17 eV. A shell may have gaps between its marks, so its centre is a mean and needn't be a level. Weight in a distant band can pull a mark far out, and the centre too.", "The shares of the highest filled and the lowest empty state are means over any states that are degenerate with them. Those within 0.3 eV can differ, since a flatter band nearby can outweigh that state.", "The rest of the states lies in shells that aren't named, such as most elements' outer s, or in no orbital, as between the atoms.", "These states are calculated without spin–orbit coupling, which would split Sn 5p.", "The remaining notes are on the crystal's structure and ground state.", "The gap in r²SCAN is typically 20 to 30% too narrow, by our tests."], "caution": "The crystal's structure or ground state is in some doubt; see the notes after the results.", "structure": {"cell": {"a": 14.922, "b": 6.37, "c": 6.007}, "sites": [["Ga", "4b", 0.1233, 0.1581, 0], ["Ga", "4b", 0.2464, 0.6798, 0.007], ["Sn", "2a", 0, 0.4801, 0.5355], ["S", "2a", 0, 0.3497, 0.1034], ["S", "4b", 0.1194, 0.1796, 0.6155], ["S", "4b", 0.121, 0.8293, 0.121], ["S", "4b", 0.2491, 0.6681, 0.6195]], "relaxed_in": "r²SCAN", "starting_structure": "a calculated one from the Alexandria database"}, "values": {"filled_shells": {"Ga 4s": {"electrons_per_atom": 1.0, "centre_eV": -7.42, "lower_mark_eV": -13.3, "upper_mark_eV": -4.0}, "Ga 4p": {"electrons_per_atom": 1.7, "centre_eV": null, "lower_mark_eV": null, "upper_mark_eV": -1.7}, "Sn 5s": {"electrons_per_atom": 1.9, "centre_eV": -4.8, "lower_mark_eV": -7.6, "upper_mark_eV": -0.5}, "Sn 5p": {"electrons_per_atom": 1.5, "centre_eV": null, "lower_mark_eV": null, "upper_mark_eV": -0.4}, "S 3p": {"electrons_per_atom": 4.6, "centre_eV": -2.32, "lower_mark_eV": -5.6, "upper_mark_eV": -0.4}}, "shares_within_0.3_eV_of_the_valence_band_top_percent": {"S 3p": 88, "Sn 5s": 3, "Sn 5p": 3, "Ga 4p": 3, "the rest": 3}, "shares_within_0.3_eV_of_the_conduction_band_bottom_percent": {"Sn 5p": 37, "S 3p": 19, "Ga 4s": 18, "Ga 4p": 11, "the rest": 15}, "shares_of_the_highest_filled_state_percent": {"S 3p": 97, "Ga 4p": 1, "the rest": 2}, "shares_of_the_lowest_empty_state_percent": {"Sn 5p": 36, "S 3p": 18, "Ga 4s": 18, "Ga 4p": 11, "the rest": 17}}, "ground_state": {"method": "r²SCAN", "program": "our DFT code", "energy_above_hull_meV_per_atom": 11, "magnetic_order": "none"}, "notes_on_the_results": {"notes": ["Part of Ga 4p lies far down, among the s bands, which pull its lower mark down to −12.9 eV, and can pull its centre too, which comes out at −5.94 eV, so neither is given as a value.", "Part of Sn 5p lies far down, among the s bands, which pull its lower mark down to −10.6 eV, and can pull its centre too, which comes out at −2.78 eV, so neither is given as a value.", "The remaining notes are on the crystal's structure and ground state.", "The crystal lies 11 meV per atom above another structure of this formula, a measured one (COD 4001920) in space group Pc."]}, "run_times": {"this_property": ["Our DFT code, r²SCAN single point with density of states (24 atoms, 48 k-points, 324-point k-mesh for the density of states): 95 s on 16 vCPUs (AMD EPYC)."]}}